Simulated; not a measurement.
{"formula": "Y3Cu7Al2", "space_group": "R-3m", "property": "relaxed structure and formation energy", "method": {"name": "r²SCAN", "program": "dft", "known_error": "On alloys and other crystals with few anions or none in our tests, it missed measured formation enthalpies by 0.05 eV per atom and volumes by 1.5% on average. Its competing phases and elements may have used any of our builds. Put on one zero, their energies agreed within 0.13 meV per atom in nine of ten, but about one magnetic run in fifty ended in another state."}, "notes": ["A learned potential took the relaxation's first steps, and DFT finished it. No distortion of lower symmetry was looked for, except any that an order of spins or orbitals brings, so the crystal may be unstable against one.", "The hull is built from a list of measured and predicted phases of these elements, in the same method. Most of those were relaxed by a learned potential and then loosely by DFT, which in a few left the potential's cell as it was.", "In our tests the cohesive energies of 22 transition metals missed by 0.4 eV per atom on average, and a compound carries its elements' errors in proportion.", "The states at the Fermi level are averaged over about 0.1 eV.", "A label such as Y1 counts that element's sites, in the structure's order.", "The formation energy is relative to hcp Y (ferromagnetic in r²SCAN, unlike the real metal; the moments lower that metal by about 40 meV per Y atom), fcc Cu and fcc Al.", "Our list of phases has no other structure of this formula, so none was compared."], "structure": {"cell": {"a": 5.235, "c": 24.532}, "sites": [["Y", "3a", 0, 0, 0], ["Y", "6c", 0, 0, 0.1403], ["Cu", "3b", 0, 0, 0.5], ["Cu", "18h", 0.1666, 0.8334, 0.2516], ["Al", "6c", 0, 0, 0.3329]], "relaxed_in": "r²SCAN", "before_relaxation": {"source": "a calculated one from the Alexandria database", "space_group": "R-3m", "cell": {"a": 5.273, "c": 24.811}, "sites": [["Y", "3a", 0, 0, 0], ["Y", "6c", 0, 0, 0.14], ["Cu", "3b", 0, 0, 0.5], ["Cu", "18h", 0.1659, 0.8341, 0.2516], ["Al", "6c", 0, 0, 0.3332]]}}, "values": {"formation_energy_eV_per_atom": -0.283, "energy_above_hull_meV_per_atom": 66, "cohesive_energy_eV_per_atom": 4.18, "band_gap_eV": 0.0, "states_at_fermi_level_per_eV_per_atom": 0.61, "unenhanced_sommerfeld_coefficient_mJ_per_K2_per_mol_of_atoms": 1.44, "density_g_per_cm3": 6.55, "volume_Å3_per_atom": 16.17, "magnetic_order": "none", "dimensions_of_bonding": 3, "is_polar": false, "nearest_neighbours_Å": {"Cu–Al": 2.5, "Cu–Cu": 2.57, "Y–Cu": 2.99, "Y–Al": 3.02}, "neighbours": {"Y1": "6 Al at 3.02 Å, 12 Cu at 3.30 Å and 2 Y at 3.44 Å", "Y2": "12 Cu (6 at 2.99, 3 at 3.09 and 3 at 3.12 Å) and 4 Y (3 at 3.29 and 1 at 3.44 Å)", "Cu1": "6 Cu at 2.57 Å and 6 Y at 3.09 Å [icosahedron]", "Cu2": "2 Al at 2.50 and 2.52 Å, 5 Cu (1 at 2.57 and 4 at 2.62 Å) and 5 Y (2 at 2.99, 1 at 3.12 and 2 at 3.30 Å) [icosahedron]", "Al": "6 Cu (3 at 2.50 and 3 at 2.52 Å), 3 Y at 3.02 Å and 3 Al at 3.02 Å"}, "lowest_mixture_of_other_formulas": [{"formula": "Y6Cu16Al7", "space_group": "Fm-3m", "share_of_atoms": 0.659, "formation_energy_eV_per_atom": -0.395, "structure_is_by_analogy": true}, {"formula": "YCu2", "space_group": "Imma", "share_of_atoms": 0.318, "formation_energy_eV_per_atom": -0.244, "structure_is_from": "the Materials Project"}, {"formula": "YCuAl", "space_group": "P-62m", "share_of_atoms": 0.023, "formation_energy_eV_per_atom": -0.483, "structure_is_from": "the Materials Project"}], "energy_above_that_mixture_meV_per_atom": 66}, "notes_on_the_results": {"notes": ["No lower state came from starting with parallel or opposed spins."]}, "run_times": {"relaxation_and_ground_state": ["The learned potential PET-MAD, first guess at the structure, which DFT may not use (12 atoms): 21 s on 4 vCPUs (AMD EPYC).", "r²SCAN single point, 9 runs (12 atoms): from 14 s to 52 s (both of those: 196 k-points, spin-polarised, light settings) on 4 vCPUs (Intel Xeon), summing to 3.6 min.", "r²SCAN single point, 3 runs (24 atoms, spin-polarised, light settings): from 12 s to 21 s (both of those: 98 k-points) on 16 vCPUs, summing to 50 s.", "r²SCAN relaxation (12 atoms, 196 k-points, 5 steps): 11 s on 16 vCPUs (Intel Xeon).", "r²SCAN single point with band energies (12 atoms, 256 k-points, bands at 150 k-points): 27 s on 16 vCPUs (Intel Xeon).", "Together these used 39 vCPU-minutes."]}}